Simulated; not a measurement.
{"formula": "LaFeB", "space_group": "P4/nmm", "property": "magnetocrystalline anisotropy and orbital moments", "method": {"name": "r²SCAN with spin–orbit coupling, in the projected form, by second variation, summed by tetrahedra", "program": "dft", "known_error": "On 20 ferromagnetic metals in our tests, given their measured structures and orders, it had the measured easy direction for 16 and the anisotropy constant within a factor of two for 10, but another order can reverse its sign. r²SCAN has no unique form for spins that can tilt. On 60 random magnets with small cells, in the DFT code but with smearing, older PAW data and coarser k-meshes, the spin–orbit part in its multicollinear form, which we trust less, differed from the projected form's by a median of 21%, and had the other sign for 6. In the projected form, second variation came within 10% of self-consistent runs for 56 of the 58 of those that had both."}, "notes": ["These values belong to the calculated collinear order, which may well not be the real one, and another order would have others.", "The anisotropy is for 0 K, and includes the dipolar energy. We haven't tested the orbital moments against measurements.", "The remaining notes are on the crystal's structure and ground state.", "r²SCAN+rVV10 can give a metal moments that are too large, or that the real one lacks, and can choose the wrong order."], "caution": "The crystal's structure or ground state is in some doubt; see the notes after the results.", "structure": {"origin_choice": 2, "cell": {"a": 3.445, "c": 9.234}, "sites": [["La", "2c", 0.25, 0.25, 0.2915], ["Fe", "2a", 0.75, 0.25, 0], ["B", "2c", 0.25, 0.25, 0.8714]], "relaxed_in": "r²SCAN+rVV10", "starting_structure": "a calculated one, made by putting other elements into a structure from the Materials Project or the Crystallography Open Database and relaxing it with the learned potential PET-OMat"}, "values": {"anisotropy_constant_MJ_per_m3": 0.96, "anisotropy_energy_meV_per_magnetic_atom": 0.33, "easy_axis": "c", "direction_is_clear_of_the_k_point_error": true, "orbital_moments_μB": {"spins along c": {"La": -0.007, "Fe": 0.045}, "spins along a": {"La": -0.009, "Fe": 0.05}}}, "ground_state": {"method": "r²SCAN+rVV10", "program": "dft", "energy_above_hull_meV_per_atom": null, "magnetic_order": "antiferromagnetic"}, "notes_on_the_results": {"notes": ["In the calculated order, spins are parallel out to 8.78 Å, and opposed in all of the Fe–Fe pairs at 9.23 Å and in all at 9.55 Å. The real crystal's pattern can be another.", "Spin–orbit coupling is added to the collinear state by second variation. In r²SCAN the spin moments within atomic spheres are La ±0.07, Fe ±1.84, B ±0.15 μB.", "The easy axis is c. Spins at right angles to it, along a, cost 0.330 meV per magnetic atom more, so K = 0.96 MJ/m³, to within about 0.02 from the k-points and how they are summed.", "In meV per magnetic atom, the energy along a less that along c is made of +0.41 from spin–orbit coupling in second variation with smearing, +0.00 from removing the smearing and −0.08 from the dipolar fields between the atoms (without a sample's shape). Half the change in each element's spin–orbit energy is La +0.04, Fe +0.36, B +0.00. That splits what two elements cause together equally between them, and would add up to the first part if second order were exact.", "Orbital moments are means over a site's atoms, projected on orthogonalised (Löwdin) atomic orbitals, in second variation, and positive where parallel to the atom's spin.", "The dipolar part is summed over the spin density of the run without spin–orbit coupling. It leaves out each atom's field on itself, taking an atom to be all the points that lie nearest to it.", "In its projected form, r²SCAN sees the spin density only along the direction that is being tested, so a tilt of the spins away from that direction has no exchange field.", "The finest k-mesh has 1,296 points. The directions' energies are summed on it by tetrahedra, which have no smearing but converge more slowly with the k-mesh. The density, the spin and orbital moments and the elements' shares have a Gaussian smearing of 0.1 eV. The PAW data and the cutoff, of 561 eV, are the defaults of the DFT code.", "The remaining notes are on the crystal's structure and ground state.", "The crystal's relaxation moved far from the starting structure.", "The energy above the hull isn't given."]}, "run_times": {"this_property": ["r²SCAN single point (12 atoms, 162 k-points, spin-polarised): 59 s on 4 vCPUs (Intel Xeon).", "NumPy and SciPy, dipolar sum over the spin density: 11 s on 4 vCPUs (Intel Xeon).", "r²SCAN single point with force-theorem magnetic anisotropy, continued from the converged state, 2 runs (12 atoms, 162 k-points, spin-polarised): 2.8 min and 7.8 min (1,296-point k-mesh for the non-self-consistent bands) on 4 vCPUs (Intel Xeon).", "Together these used 47 vCPU-minutes."]}}